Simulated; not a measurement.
{"formula": "BeTe", "space_group": "P6_3mc", "property": "point defect", "of": {"defect": "interstitial H"}, "method": {"name": "HSE06 supercell at one k-point, with the atoms held where r²SCAN left them after a search in PBEsol, and corrected for its size", "program": "VASP 6.6.1, with our DFT code for the band gap and the permittivities, and pydefect 0.10.1 for the correction", "known_error": "Hydrogen's levels were 0.09 eV from measured ones on average in eight semiconductors."}, "notes": ["Charges from +1 to −1 were calculated, in a supercell of 48 atoms whose images lie 10.3 Å apart. There, at one mean-value k-point, away from Γ, VASP relaxed eleven defect structures with PBEsol, and then, with r²SCAN, the best at each charge that the defect held. A relaxation stops, often at its first step in the second functional, once it is predicted to gain under 4 meV more in the first or 8 meV in the second, and that gain is counted. One that runs out of steps may have up to 50 meV left. The size correction (after Kumagai and Oba) uses a static permittivity of 7.9 to 8.3 by axis.", "Only the nearest neighbours are listed, so longer bonds may be left out.", "The remaining notes are on the crystal's structure and ground state.", "The gap in r²SCAN is typically 20 to 30% too narrow, by our tests.", "With spin–orbit coupling a gap in r²SCAN is usually too narrow, so it needn't be nearer the real one than the gap without."], "caution": "Some of these results are doubtful; see the notes after them.", "values": {"host_band_gap_eV": 2.92, "stable_charges": [1, -1], "transition_levels": [{"charges": "+1/-1", "above_valence_band_eV": 0.67, "below_conduction_band_eV": 2.25}]}, "structure": {"cell": {"a": 3.987, "c": 6.582}, "sites": [["Be", "2b", "1/3", "2/3", 0], ["Te", "2b", "1/3", "2/3", 0.3736]], "relaxed_in": "r²SCAN", "starting_structure": "a calculated one from the Materials Project"}, "ground_state": {"method": "r²SCAN", "program": "our DFT code", "energy_above_hull_meV_per_atom": 6, "magnetic_order": "none"}, "notes_on_the_results": {"notes": ["VASP then ran HSE06 on three of the defect's structures and on the perfect cell, with the atoms held. Those are the states that were stable in r²SCAN or might become so, and the hybrid hasn't tested any other charge. The valence-band top is the perfect cell's highest level, moved by r²SCAN's step from its k-point to the true top, and the gap of 2.9 eV is HSE06's by our DFT code. These values leave out spin–orbit coupling, which narrows the ground state's gap by 0.29 eV.", "As the Fermi level rises through the gap, the defect's charge goes from +1 to −1. (+1/−1) lies 0.67 eV above the valence-band top and 2.25 eV below the conduction-band bottom. It takes more than one electron at once (negative U), and there the charge 0 lies 0.38 eV higher.", "Counting from the valence-band top, the study from r²SCAN's energies, in the same gap, has (+1/−1) at 0.67 eV.", "At a charge of +1, it has 1 Be at 1.69 Å and 1 Te at 1.71 Å. At a charge of −1, it has 2 Be at 1.43 Å, and 2 Be atoms have moved 0.9 to 1.0 Å towards it.", "HSE06 often makes so wide a gap too narrow, by a few tenths of an eV or, in the widest, by over 2 eV, so levels may lie further from one edge or both than is given, and one just inside the true gap may be missed.", "The remaining notes are on the crystal's structure and ground state.", "The crystal lies 6 meV per atom above another structure of this formula, one from the Materials Project in space group F-43m."]}, "run_times": {"this_property": ["Our DFT code, r²SCAN single point (4 atoms, 144 k-points): 3 s on 4 vCPUs (AMD EPYC).", "Our DFT code, HSE06 single point (4 atoms, 144 k-points): 9 s on 16 vCPUs (AMD EPYC).", "Our DFT code, r²SCAN single point with band energies (4 atoms, 320 k-points, bands at 4 k-points): 8 s on 4 vCPUs (AMD EPYC).", "Our DFT code, r²SCAN DFPT Γ-point phonons, permittivity and Born charges with their ground state (4 atoms, 144 k-points, 600-point k-mesh for the density and further k-points of its own for the field's response): 31 s on 4 vCPUs (AMD EPYC).", "pydefect, finite-size charge corrections, 13 runs: 2 to 3 s each on 4 vCPUs (AMD EPYC), summing to 31 s.", "Its runs, timed or not, include those on the perfect crystal, and the semilocal search for the defect's structures."]}}